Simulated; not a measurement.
{"step": "HiPr-amd* → iPr-amd* + H*", "abbreviations": {"HiPr-amd": "N,N'-diisopropylacetamidine, C8H18N2", "iPr-amd": "N,N'-diisopropylacetamidinate, C8H17N2"}, "face": "Co(0001)", "about": "Part of a network of reactions for the thermal atomic layer deposition of Co on itself. The slab was cut from the crystal at rev-vdW-DF2's lattice (a = 2.478, c = 4.003 Å), and is 6.0 Å thick, with its lowest 50% of atoms held. It's a magnet in rev-vdW-DF2, with up to 1.7 μB on an atom, and the learned potentials that proposed its structures take no spin. In rev-vdW-DF2's tests of this slab with Cl, CO and an adatom, a finer k-mesh than the energies' moved an energy of adsorption by up to 0.02 eV (1.2%), a wider cell (where the site was the same) by 0.01 eV (0.7%), and more held layers by 0.02 eV (0.9%), where the percentages are of those energies' mean size. r²SCAN+rVV10 makes the clean slab a stronger magnet than rev-vdW-DF2 does (1.80 μB an atom against 1.67), and can stand apart on it: counted from CH₄ and H₂, it puts a C atom 0.67 eV higher, against at most 0.13 on the pure metals without spin.", "method": "Plane-wave PAW DFT in our DFT code. rev-vdW-DF2 made the structures and vibrations, from starts that learned potentials proposed, and r²SCAN+rVV10, optB88-vdW and RPBE are single points on those structures. optB88-vdW is close kin to rev-vdW-DF2, so their agreement shows little, and RPBE has no dispersion, so it binds large fragments too weakly. A star marks what is adsorbed. Each fragment is alone in its cell on a clean face, where a film that grows is crowded and rough. Energies are electronic, with no zero-point energy unless they say so. The slab is Co100, with its lowest 50 atoms held, in a cell of 1.33 nm² by 25 Å, with a dipole correction. Its k-mesh is 2×2 shifted for structures and 2×2 shifted for energies, which are extrapolated from a Gaussian smearing of 0.2 eV. Each energy had a search for lower electronic states. rev-vdW-DF2's also tested for a magnet, and the other methods have spin only where it found one. Wavenumbers are with the slab held still, so by the reduced mass the stretch of a bond to one of its atoms is too low, by up to about half where that atom is much the lighter. Reactants and products are each at their lowest found, and apart, from runs that aren't among those timed here. Free molecules and solids were relaxed in rev-vdW-DF2 too, in cells and meshes of their own, and each method has one cutoff for them and the slab. Atoms count as bonded within 1.22 times the sum of their covalent radii plus 0.1 Å, and hollows of different stacking aren't told apart.", "search": "The learned potential PET-MAD began 18 scans and 40 guesses with the bonds half made, and refined the lowest, which it also tried at 24 other places. Another learned potential climbed from 32 copies of the lowest tops. DFT tried 3 of the lowest paths, and a lower one may exist. Moves between sites and conformers are taken to be faster than the step. One calculator jumped between all these structures, which is the likely cause of any warning on its trajectory's energy.", "known_errors": ["Against 15 barriers of small molecules on Ru, Rh, Ir and NiAl, derived from measurements (three are those of functionals that match molecular beams, one of them RPBE), the mean absolute error was 0.41 eV (46% of the mean size) in rev-vdW-DF2, 0.50 (55%) in r²SCAN+rVV10, 0.35 (39%) in optB88-vdW and 0.16 (18%) in RPBE. On average rev-vdW-DF2 put the 7 from the gas 0.56 eV (77%) too low, the 5 splittings on the surface 0.29 eV (31%) too low and the 3 recombinations 0.28 eV (22%) too high. In rev-vdW-DF2, 29 differences between them of over 0.2 eV (0.87 on average) were 58% off, and 86% had the right sign. So rev-vdW-DF2 missed our pass mark (0.2 eV and 25%, with differences under 50% off and 85% right in sign). RPBE met it. Trends between faces are barely tested. No measured case had a halogen, a precursor or a large ligand, or was on Mo or a silicide.", "A random 162 steps were searched again on PET-MAD alone, about three times as hard and from another seed. In rev-vdW-DF2 its top was over 0.1 eV lower (about 14% of a typical barrier) in 24, and that much higher in 11. Only 10 of the lower ones were converged saddles that lead to the products, and those were at most 0.5 eV lower.", "As a test of the program alone, VASP made r²SCAN+rVV10 single points on the same structures for 1099 steps of smaller fragments without spin. Its barriers differed from our DFT code's by a mean 0.004 eV (0.6% of their mean size), and by at most 0.03."], "outcome": "The top is a saddle that was converged on DFT's forces, with a negative curvature along its mode. DFT relaxations from its two sides gave the structures before and after it. Those could stop at 0.05 eV/Å, so either may be a shelf and no true minimum.", "top_above_the_reactants_eV": {"rev-vdW-DF2": 0.76, "r²SCAN+rVV10": 0.52, "optB88-vdW": 0.79, "RPBE": 0.65, "range": "0.27 eV, 40% of their mean size (0.27 eV without RPBE)"}, "top_above_the_free_molecule_eV": {"rev-vdW-DF2": -0.74, "r²SCAN+rVV10": -1.06, "optB88-vdW": -0.77, "RPBE": 1.65, "range": "2.71 eV, 257% of their mean size (0.32 eV without RPBE)", "signs": "differ, but only by RPBE's"}, "reaction_energy_eV": {"rev-vdW-DF2": -0.37, "r²SCAN+rVV10": -0.67, "optB88-vdW": -0.38, "RPBE": -0.56, "range": "0.30 eV, 61% of their mean size (0.30 eV without RPBE)", "signs": "agree"}, "rates": {"about": "By transition-state theory, at kT/h over the highest in free energy of the top and the two sides, with no tunnelling, diffusion or count of equivalent paths. Where two fragments meet, a constant is per site, and is to be multiplied by both coverages. The adsorbate's atoms vibrate harmonically on a rigid slab, with imaginary modes and those under 50 cm⁻¹ raised to that, which understates the entropy of what is loosely bound.", "°C": [200, 300, 400], "forward": {"rev-vdW-DF2_zero_point_change_to_the_top_eV": -0.19, "rev-vdW-DF2_prefactor_over_the_top_at_300_°C_per_s": "3.0e+13", "log10_rate_constant_per_s": {"rev-vdW-DF2": [7.4, 8.5, 9.3], "r²SCAN+rVV10": [9.9, 10.6, 11.1], "optB88-vdW": [7.1, 8.3, 9.1], "RPBE": [8.5, 9.4, 10.1], "range": [2.8, 2.3, 2.0], "range_without_RPBE": [2.8, 2.3, 2.0]}}, "backward": {"rev-vdW-DF2_zero_point_change_to_the_top_eV": -0.06, "rev-vdW-DF2_prefactor_over_the_top_at_300_°C_per_s": "6.8e+12", "log10_rate_constant_per_s": {"rev-vdW-DF2": [1.5, 3.5, 4.9], "r²SCAN+rVV10": [0.8, 2.9, 4.5], "optB88-vdW": [1.1, 3.2, 4.6], "RPBE": [0.5, 2.7, 4.3], "range": [1.0, 0.8, 0.6], "range_without_RPBE": [0.7, 0.6, 0.4]}}, "from_the_gas": {"about": "Of an ideal gas that is trapped at every collision, and then either leaves or takes this step, on 15 sites a nm².", "collisions_per_site_and_s_at_10_Pa": [6800.0, 6200.0, 5700.0], "log10_chance_per_collision": {"rev-vdW-DF2": [0.0, -0.1, -0.4], "r²SCAN+rVV10": [0.0, 0.0, 0.0], "optB88-vdW": [0.0, 0.0, -0.3], "RPBE": [-23.1, -20.2, -18.2], "range": [23.1, 20.2, 18.2], "range_without_RPBE": [0.0, 0.1, 0.4]}}}, "in_rev-vdW-DF2": {"apart": {"HiPr-amd*": "C to 1 Co; N to 2 Co; N to 1 Co", "iPr-amd*": "N to 2 Co; H to 1 Co; N to 1 Co", "H*": "H to 3 Co"}, "along_the_path": {"before": {"eV_against_the_top_on_the_structures_mesh": -0.54, "parting_N17–H18_Å": 1.04, "bonded": "N to 1 Co"}, "top": {"eV_against_the_top_on_the_structures_mesh": 0.0, "parting_N17–H18_Å": 1.38, "bonded": "N to 2 Co; N to 1 Co; H to 1 Co"}, "after": {"eV_against_the_top_on_the_structures_mesh": -0.71, "parting_N17–H18_Å": 2.42, "bonded": "N to 1 Co (×2); H to 3 Co"}}, "at_the_top": {"bonds_to_the_slab_Å": {"N6–Co(s)": [2.15, 2.17], "N17–Co(s)": [2.11], "H18–Co(s)": [1.71]}, "own_bonds_Å": {"C1–C5": 1.51, "C5–N6": 1.35, "N6–C7": 1.5, "C7–C9": 1.53, "C7–C13": 1.54, "C5–N17": 1.34, "N17–C19": 1.49, "C19–C21": 1.52, "C19–C25": 1.52}, "bader_charge_e": -0.31, "bader_charges_e": {"C1": 0.02, "C5": 0.96, "N6": -1.09, "C7": 0.3, "C9": 0.02, "C13": 0.0, "N17": -1.06, "C19": 0.34, "C21": 0.01, "C25": 0.01}, "work_function_eV": {"clean": 5.22, "with_it": 3.7}, "d_band_centre_of_the_bonded_atoms_when_clean_eV": -1.39, "moment_of_the_cell_μB": {"clean": 165.6, "with_it": 164.91}, "largest_move_of_a_slab_atom_Å": 0.16, "wavenumbers_cm-1": "1165i 64 70 72 82 116 131 141 155 164 181 193 216 239 249 271 294 299 339 373 410 422 464 483 505 551 668 723 769 797 867 878 897 910 926 940 986 999 1034 1080 1090 1111 1117 1140 1157 1190 1201 1293 1327 1334 1340 1345 1353 1354 1361 1390 1396 1412 1414 1418 1418 1430 1435 1436 1449 1462 1465 2586 2782 2823 2913 2938 2954 2960 2963 2976 2978 2988 3004 3013 3014 3016 3020 3138", "structure_Å": "C1 0.00 0.00 4.08; H2 -1.08 0.04 4.22; H3 0.48 0.61 4.86; H4 0.32 -1.04 4.23; C5 0.39 0.46 2.69; N6 -0.44 1.16 1.90; C7 -1.57 1.90 2.56; H8 -2.00 2.54 1.74; C9 -1.07 2.96 3.54; H10 -0.28 3.57 3.07; H11 -0.68 2.53 4.47; H12 -1.90 3.63 3.80; C13 -2.76 1.09 3.09; H14 -3.69 1.64 2.88; H15 -2.73 0.94 4.18; H16 -2.85 0.11 2.59; N17 1.61 0.13 2.22; H18 2.02 1.11 1.35; C19 2.61 -0.42 3.17; H20 2.29 -0.12 4.18; C21 3.98 0.23 2.98; H22 4.48 -0.12 2.05; H23 3.92 1.32 2.96; H24 4.65 -0.08 3.80; C25 2.69 -1.94 3.13; H26 3.18 -2.28 2.19; H27 1.71 -2.42 3.18; H28 3.32 -2.31 3.96; Co(s) -0.88 0.02 0.11; Co(s) 0.36 2.13 0.15; Co(s) 1.69 -0.04 0.12"}}, "notes": ["Whatever has over nine atoms other than H is in a wider cell than the rest. Each energy is taken against its own cell's clean slab.", "In RPBE the reactant lies above the free molecule at this structure, so that method's rates here mean little.", "No barrier was sought between the gas and its adsorbed state."], "run_times": ["a search for a fragment's poses with the learned potential PET-MAD (128 atoms): 1,448 s on 16 vCPUs (Intel Xeon).", "a search for a step's saddles with the learned potential PET-MAD (128 atoms): 843 s on 16 vCPUs (Intel Xeon).", "rev-vdW-DF2 search for a saddle and its ends in our DFT code, with the learned potential PET-MAD choosing the steps, 2 runs (128 atoms): 2,597 to 3,294 s each on 16 vCPUs (AMD EPYC, Intel Xeon).", "rev-vdW-DF2 relaxation of a slab in our DFT code (100 atoms): 225 s on 16 vCPUs (AMD EPYC).", "rev-vdW-DF2 single point on a slab in our DFT code, with a search for lower electronic states, 3 runs (100 to 128 atoms): 552 to 1,182 s each on 16 vCPUs (Intel Xeon).", "r²SCAN+rVV10 single point on a slab in our DFT code, with a search for lower electronic states, 2 runs (100 to 128 atoms): 836 to 1,111 s each on 16 vCPUs (Intel Xeon).", "optB88-vdW single point on a slab in our DFT code, with a search for lower electronic states, 2 runs (100 to 128 atoms): 289 to 363 s each on 16 vCPUs (AMD EPYC).", "RPBE single point on a slab in our DFT code, with a search for lower electronic states, 2 runs (100 to 128 atoms): 297 to 526 s each on 16 vCPUs (AMD EPYC, Intel Xeon).", "searches for saddles and their ends with a learned potential, and not DFT (128 atoms): 22 s on one shared H100.", "rev-vdW-DF2 force constants of an adsorbate by finite differences in our DFT code, 5 runs (128 atoms): 1,697 to 4,280 s each on 16 vCPUs (AMD EPYC, Intel Xeon)."]}